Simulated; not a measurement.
{"formula": "SrEuAg2As2", "space_group": "P-3m1", "property": "magnetic ground state among collinear orders", "method": {"name": "r²SCAN", "program": "dft", "known_error": "On compounds whose moments are Eu's in our tests, it told rightly whether a magnet has a net moment or is an antiferromagnet in 40 of 65, gave a net moment to 25 of the 51 antiferromagnets, and gave moments to all 6 that have no magnetic order. Its competing phases and elements may have used any of our builds. Put on one zero, their energies agreed within 0.13 meV per atom in nine of ten, but about one magnetic run in fifty ended in another state."}, "notes": ["The moments are spins alone, and a site's is that within a sphere whose radius is about 0.4 of its atom's shortest bond.", "The polarisation is averaged over about 0.1 eV.", "r²SCAN can make the volume of a compound of divalent Eu 5% too small.", "r²SCAN can choose the wrong magnetic order in a metal."], "caution": "Some of these results are doubtful; see the notes after them.", "values": {"magnetic_order": "ferromagnetic", "kind_of_order_is_decided_in_this_method": false, "net_moment_μB_per_formula_unit": 7.0, "magnetisation_T": 0.56, "site_moments_μB": {"Eu": 6.89}, "spin_polarisation_at_fermi_level_percent": 99, "list_of_orders": [{"order": "parallel spins", "energy_meV_per_magnetic_atom": 0}, {"order": "spins opposed in none of the Eu–Eu pairs at 4.53 Å and all at 8.23 Å", "energy_meV_per_magnetic_atom": 0.7}, {"order": "spins opposed in 2/3 of the Eu–Eu pairs at 4.53 Å and none at 8.23 Å", "energy_meV_per_magnetic_atom": 8.5}, {"order": "spins opposed in 2/3 of the Eu–Eu pairs at 4.53 Å and all at 8.23 Å", "energy_meV_per_magnetic_atom": 8.7}]}, "structure": {"cell": {"a": 4.526, "c": 8.229}, "sites": [["Sr", "1a", 0, 0, 0], ["Eu", "1b", 0, 0, 0.5], ["Ag", "2d", "1/3", "2/3", 0.258], ["As", "2d", "1/3", "2/3", 0.7436]], "relaxed_in": "r²SCAN", "starting_structure": "a calculated one from the Open Quantum Materials Database"}, "ground_state": {"method": "r²SCAN", "program": "dft", "energy_above_hull_meV_per_atom": 3}, "notes_on_the_results": {"notes": ["By their coarse meshes of k-points, the list's energies can be several meV off.", "The magnetic order is undecided, since the lowest states are too close to rank with confidence. One of them has opposed spins and no net moment, and the values are for another.", "This is the lowest state found from five collinear starts. The list's distances and energies, per Eu, are from rougher runs with fewer k-points, on the structure relaxed from parallel spins. With the full k-points, and relaxed only where that promised a gain, the best other state lies 0.9 meV per Eu higher. The list leaves out further states, from +9.8 up.", "It isn't a half-metal: the minority spin has a gap of 0.27 eV, but the Fermi level lies 0.06 eV above it. r²SCAN puts europium's filled 4f states too high, which often closes a gap, and then makes its magnetic order and spin polarisation unreliable. In that functional the crystal's electrons nearly fill whole bands, so the real one may well be a semiconductor."]}}